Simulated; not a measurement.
{"formula": "ScGeSbO6", "space_group": "P4_2nm", "property": "spin–orbit splittings at the band edges", "method": {"name": "r²SCAN with spin–orbit coupling", "program": "dft", "known_error": "In our tests on 11 semiconductors with no atom heavier than tellurium, r²SCAN's split-off energies were typically 5% under the measured ones (in Carrier and Wei, arXiv:cond-mat/0403409), while its gaps are usually too narrow, and its spin splittings have had only one test against measurement (Sakano et al., arXiv:1205.3005)."}, "notes": ["The bands, and so the gap, were made self-consistent with spin–orbit coupling, with no atom moved.", "The remaining notes are on the crystal's structure and ground state.", "The gap in r²SCAN is typically 20 to 30% too narrow, by our tests."], "structure": {"cell": {"a": 4.631, "c": 9.16}, "sites": [["Sc", "2a", 0, 0, 0], ["Ge", "2a", 0, 0, 0.332], ["Sb", "2a", 0, 0, 0.6668], ["O", "4c", 0.184, 0.184, 0.4934], ["O", "4c", 0.1955, 0.1955, 0.1784], ["O", "4c", 0.2069, 0.2069, 0.8257]], "relaxed_in": "r²SCAN", "starting_structure": "a calculated one from the Alexandria database"}, "values": {"r²SCAN_gap_without_the_coupling_eV": 2.68, "r²SCAN_gap_with_the_coupling_eV": 2.69, "valence_top_at": "Γ", "conduction_bottom_at": "Γ", "valence_spin_splitting_meV": 0, "valence_spin_splitting_coefficient_α_eV_Å": "under 0.05", "conduction_spin_splitting_meV": 0, "conduction_spin_splitting_coefficient_α_eV_Å": "under 0.05"}, "ground_state": {"method": "r²SCAN", "program": "dft", "energy_above_hull_meV_per_atom": 48, "magnetic_order": "none"}, "notes_on_the_results": {"notes": ["Without the coupling, neither edge is a threefold level that lies clear of the other bands, so no split-off energy is given.", "Spins at the valence edge: the band's two branches lie within 1 meV of each other. Near Γ they have no splitting that is linear in k, or one with a coefficient under 0.05 eV Å.", "Spins at the conduction edge: the band's two branches lie within 1 meV of each other. Near Γ they have no splitting that is linear in k, or one with a coefficient under 0.05 eV Å. The fit gives about 0.005, which is too small to be resolved here.", "The remaining notes are on the crystal's structure and ground state.", "The crystal lies 48 meV per atom above another structure of this formula, one from our own calculations in space group P321."]}, "run_times": {"this_property": ["r²SCAN+SOC single point with band energies (18 atoms, 75 k-points, with a search for the band edges over many further k-points): 46 s on 16 vCPUs (AMD EPYC)."]}}